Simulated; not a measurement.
{"formula": "C14H8MnN8", "space_group": "C2/c", "property": "Bader charges", "method": {"name": "r²SCAN+rVV10, with Bader's analysis of the density", "program": "our DFT code", "known_error": "In our tests on over 100 crystals, our DFT code's and VASP's mean charges of an element differed by 0.01 e in the median, and by about 0.3 e at most, in perchlorates, where our DFT code's match a calculation with all the electrons."}, "notes": ["Sites are numbered by element in the order of the structure's list, and are given only where an element's atoms differ by 0.05 e or more.", "A Bader charge is not an oxidation state: in a salt it's usually smaller, and in an alloy it also counts how the atoms share the space.", "Our own script averages the atoms' charges, and gives any maximum of the density on a bond between two like atoms of a non-metal or metalloid to those atoms.", "The remaining notes are on the crystal's structure and ground state.", "Without a U, the gap in r²SCAN+rVV10 of a compound with moments on an open d shell can be several times too narrow.", "r²SCAN+rVV10 can choose the wrong magnetic order, or give one to a crystal that really has none."], "caution": "The crystal's structure or ground state is in some doubt; see the notes after the results.", "structure": {"cell": {"a": 6.651, "b": 17.152, "c": 12.36, "beta": 89}, "sites": [["Mn", "4e", 0, 0.1266, 0.25], ["C", "8f", 0.0578, 0.2069, 0.6036], ["C", "8f", 0.0935, 0.303, 0.2814], ["C", "8f", 0.1347, 0.134, 0.6286], ["C", "8f", 0.1624, 0.2721, 0.6377], ["C", "8f", 0.1906, 0.3712, 0.3124], ["C", "8f", 0.2471, 0.5001, 0.1038], ["C", "8f", 0.2329, 0.4125, 0.965], ["N", "8f", 0.1636, 0.4439, 0.0526], ["N", "8f", 0.1668, 0.2325, 0.3077], ["N", "8f", 0.2173, 0.1215, 0.1132], ["N", "8f", 0.1897, 0.0498, 0.3415], ["H", "8f", 0.0791, 0.2137, 0.9415], ["H", "8f", 0.0598, 0.0811, 0.6038], ["H", "8f", 0.1091, 0.3305, 0.6209], ["H", "8f", 0.1317, 0.4278, 0.2916]], "relaxed_in": "r²SCAN+rVV10", "starting_structure": "a measured one from the Crystallography Open Database"}, "values": {"mean_charges_e": {"Mn": 1.58, "C": 0.66, "N": -1.43, "H": 0.08}, "charges_of_unlike_sites_e": {"C1": -0.01, "C2": 0.54, "C3": -0.02, "C4": 0.55, "C5": 0.0, "C6": 1.78, "C7": 1.77, "N1": -1.53, "N2": -1.34, "N3": -1.42, "N4": -1.44}, "mean_basin_volumes_Å3": {"Mn": 10.1, "C": 9.8, "N": 18.3, "H": 6.5}}, "ground_state": {"method": "r²SCAN+rVV10", "program": "our DFT code", "energy_above_hull_meV_per_atom": 252, "magnetic_order": "antiferromagnetic"}, "notes_on_the_results": {"notes": ["The basins leave out 2% of the cell, where the density is under 0.001 electrons per bohr³.", "The remaining notes are on the crystal's structure and ground state.", "The crystal's relaxation moved far from the starting structure.", "Its volume ends 7% smaller than in the measured structure from which it began. The calculation leaves out thermal and zero-point expansion."]}, "run_times": {"this_property": ["Our DFT code, r²SCAN+rVV10 single point with Bader charges (62 atoms, 72 k-points, spin-polarised): 3.3 min on 16 vCPUs (AMD EPYC)."]}}